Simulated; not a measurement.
{"formula": "Na2BrF8", "space_group": "C2/m", "property": "magnetic ordering temperature, exchange couplings and magnons", "method": {"name": "r²SCAN linear response, with a classical Monte Carlo", "program": "The DFT code and UppASD 6.0.2", "known_error": "Our tests had too few crystals with such spins to give its error."}, "notes": ["These values belong to the calculated collinear order, which may well not be the real one, and another order would have others.", "The spins are turned slightly, with all the electrons free to relax, and the energy is mapped on E = −Σ J e·e over pairs of unit vectors, so a positive J favours parallel spins.", "The response is on a k-mesh of 126 points, with 122 empty bands and a smearing of 0.05 eV.", "The Curie–Weiss temperature is much rougher than an ordering temperature, and can have the wrong sign where couplings compete.", "With the same couplings, quantum spins S would have mean-field and Curie–Weiss temperatures (S + 1)/S times as large as these classical ones.", "An element's sites are numbered as they come in the structure.", "The remaining notes are on the crystal's structure and ground state.", "Where the moments lie on non-metals, the gap in r²SCAN can be far narrower than a hybrid functional's.", "r²SCAN can choose the wrong magnetic order, or give one to a crystal that really has none."], "caution": "Some of these results are doubtful; see the notes after them.", "values": {"curie_temperature_K": null}, "structure": {"cell": {"a": 9.691, "b": 7.3, "c": 4.703, "beta": 112.41}, "sites": [["Na", "4i", 0.3359, 0, 0.6661], ["Br", "2a", 0, 0, 0], ["F", "4i", 0.1226, 0, 0.7777], ["F", "4i", 0.4245, 0, 0.2844], ["F", "8j", 0.1257, 0.1796, 0.2592]], "relaxed_in": "r²SCAN", "starting_structure": "a calculated one from the Alexandria database"}, "ground_state": {"method": "r²SCAN", "program": "dft", "energy_above_hull_meV_per_atom": 35, "magnetic_order": "ferromagnetic", "kind_of_order_is_decided_in_this_method": false}, "notes_on_the_results": {"notes": ["None of the figures below is given as a value, since its spins lie on molecules or small clusters, whose atoms turn together, and the model takes each atom for a spin of its own.", "In this calculation it is an insulator. Its spins are F2 0.50 μB, with what they induce around them.", "The chief couplings in meV, each with the first atom's number of such neighbours: F2–F2 +344.3 (1 at 2.00 Å), +0.14 (1 at 3.51 Å), −0.17 (1 at 6.32 Å).", "All of one atom's couplings add up to: F2 +344 meV. The model fades them out between 7 and 14 Å, and each sum is of the faded ones, though the chief couplings are given whole.", "This order isn't quite stable in the model, but cooling it in UppASD finds nothing that is lower by a thousandth of its energy.", "In a classical Monte Carlo (UppASD) it is disordered even at a twenty-fifth of the 1330 K of mean field, so no ordering temperature or magnons are given. Its couplings of over a twentieth of the strongest join the spins only into small groups. The Curie–Weiss temperature is +1330 K for these classical spins.", "The remaining notes are on the crystal's structure and ground state.", "The magnetic order is undecided, since the lowest states are too close to rank with confidence."]}, "run_times": {"this_property": ["r²SCAN single point (11 atoms, 96 k-points, spin-polarised, light settings): 14 s on 4 vCPUs (Intel Xeon).", "r²SCAN single point with exchange couplings (11 atoms, 126 k-points, spin-polarised): 2.0 min on 16 vCPUs (Intel Xeon).", "UppASD, classical Heisenberg Monte Carlo temperature scan with the model's ground state and spin waves (2 spins and 153 couplings per cell, supercells of some thousands of spins): 8 s on 16 vCPUs (AMD EPYC).", "Together these used 36 vCPU-minutes."]}}